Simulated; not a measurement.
{"formula": "Sc2Ni3P4", "space_group": "P-4m2", "property": "Bader charges", "method": {"name": "r²SCAN, with Bader's analysis of the density", "program": "our DFT code", "known_error": "In our tests on over 100 crystals, our DFT code's and VASP's mean charges of an element differed by 0.01 e in the median, and by about 0.3 e at most, in perchlorates, where our DFT code's match a calculation with all the electrons."}, "notes": ["Sites are numbered by element in the order of the structure's list, and are given only where an element's atoms differ by 0.05 e or more.", "A Bader charge is not an oxidation state: in a salt it's usually smaller, and in an alloy it also counts how the atoms share the space.", "Our own script averages the atoms' charges, and gives any maximum of the density on a bond between two like atoms of a non-metal or metalloid to those atoms.", "Electrons between the atoms, as in an electride, count as an atom's unless the density has a maximum there."], "values": {"mean_charges_e": {"Sc": 1.64, "Ni": -0.08, "P": -0.76}, "charges_of_unlike_sites_e": {"Ni1": -0.05, "Ni2": -0.02, "Ni3": -0.18}, "mean_basin_volumes_Å3": {"Sc": 10.6, "Ni": 11.5, "P": 17.3}}, "structure": {"cell": {"a": 3.696, "c": 9.156}, "sites": [["Sc", "2g", 0, 0.5, 0.2598], ["Ni", "1a", 0, 0, 0], ["Ni", "1b", 0.5, 0.5, 0], ["Ni", "1c", 0.5, 0.5, 0.5], ["P", "2g", 0, 0.5, 0.6258], ["P", "2g", 0, 0.5, 0.8664]], "relaxed_in": "r²SCAN", "starting_structure": "a calculated one, made by putting other elements into a structure from the Materials Project or the Crystallography Open Database and relaxing it with the learned potential PET-OMat"}, "ground_state": {"method": "r²SCAN", "program": "our DFT code", "energy_above_hull_meV_per_atom": 11, "magnetic_order": "none"}, "run_times": {"this_property": ["Our DFT code, r²SCAN single point with Bader charges (9 atoms, 726 k-points): 43 s on 4 vCPUs (AMD EPYC)."]}}